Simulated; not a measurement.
{"formula": "Rb3CdF6", "space_group": "P2_1/c", "property": "plasma frequency and Fermi velocity", "method": {"name": "r²SCAN", "program": "The DFT code and BoltzTraP2 26.3.1", "known_error": "In our tests on 28 metals, its plasma frequencies missed the measured ones by 13% in the median and were mostly too high, most of all in the magnets Fe and FeSn, at 1.7 and 2.6 times the measured."}, "notes": ["BoltzTraP2 interpolated the bands from 391 irreducible k-points. The sums over the Fermi surface are at 300 K, without spin–orbit coupling. The plasma frequency is Drude's, unscreened. All electrons are taken to have one mean free path λ, which isn't calculated. Correlations that make electrons heavier are left out.", "These are the figures of the magnetic order that is given, and can change much with that order.", "The remaining notes are on the crystal's structure and ground state.", "Without a U, r²SCAN can turn an insulating oxide or halide with moments into a metal.", "r²SCAN can give a metal moments that are too large, or that the real one lacks, and can choose the wrong order."], "caution": "The crystal's structure or ground state is in some doubt; see the notes after the results.", "structure": {"cell": {"a": 6.467, "b": 6.742, "c": 11.256, "beta": 125.13}, "sites": [["Rb", "2a", 0, 0, 0], ["Rb", "4e", 0.2322, 0.053, 0.7491], ["Cd", "2d", 0.5, 0, 0.5], ["F", "4e", 0.1909, 0.1783, 0.4561], ["F", "4e", 0.2655, 0.739, 0.4384], ["F", "4e", 0.3797, 0.0438, 0.2816]], "relaxed_in": "r²SCAN", "starting_structure": "a calculated one from the Alexandria database"}, "values": {"plasma_frequency_eV": 0.86, "rms_fermi_velocity_1e5_m_per_s": 0.78, "resistivity_times_mean_free_path_1e-16_ohm_m2": 54.4, "lowest_plasma_frequency_eV": 0.81, "highest_plasma_frequency_eV": 0.9, "resistivity_times_mean_free_path_along_best_axis_1e-16_ohm_m2": 50.7, "resistivity_times_mean_free_path_along_worst_axis_1e-16_ohm_m2": 57.9, "spin_polarisation_of_current_percent": -100}, "ground_state": {"method": "r²SCAN", "program": "dft", "energy_above_hull_meV_per_atom": 28, "magnetic_order": "ferromagnetic", "kind_of_order_is_decided_in_this_method": false}, "notes_on_the_results": {"notes": ["The plasma frequency is 0.90 eV along b, 0.86 along a and 0.81 normal to the ab plane, with a root mean square of 0.86.", "The resistivity times λ is 50.7 × 10⁻¹⁶ Ω m² along b, 55.0 at 2° from a and 57.9 at 2° from the normal to the ab plane, with a harmonic mean of 54.4.", "The mean plasma frequency is 0.00 eV for the majority spin and 0.86 eV for the minority spin, which add in squares. In these sums the two spins have 0.00 and 0.93 states per eV and atom. With one relaxation time, the current's spin polarisation is 100%, in favour of the minority spin.", "The remaining notes are on the crystal's structure and ground state.", "The magnetic order is undecided, since the lowest states are too close to rank with confidence."]}, "run_times": {"this_property": ["r²SCAN single point with band energies, 5 runs (20 atoms, 240 k-points, spin-polarised): from 60 s (bands at 63 k-points) to 2.4 min (bands at 320 k-points) on 16 vCPUs (Intel Xeon), summing to 8.6 min.", "BoltzTraP2, band interpolation and Boltzmann transport, 3 runs (20 atoms, 4 bands): from 2 s (63 irreducible k-points) to 2 s (391 irreducible k-points) on 4 vCPUs (AMD EPYC), summing to 6 s.", "Together these used 2.3 vCPU-hours."]}}